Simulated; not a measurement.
{"series": "A film of tetragonal (P4mm) BaTiO₃ (001), 25 cation planes thick, ending in TiO₂, at the polar bulk's lattice, between two like electrodes", "what_changes": "both electrodes", "about": "These values are gathered from the members' own records, and the series may have further members that aren't given here. A pair of members is compared in the methods that have both. The methods disagree on it if two put it in opposite orders, each by more than any stated margin, and it's otherwise too close to tell if one is within that margin. Signs are counted likewise. A percentage is null where the mean size is within the margin. Agreement between methods doesn't show that they're right.", "quantities": [{"quantity": "the electron barrier at the top electrode, with the polarisation pointing towards it, with HSE06's band edges, in eV", "methods_and_checks": ["Each is a shorted, periodic stack at 0 K, relaxed in r²SCAN+rVV10 in VASP from one domain, with interfaces that the learned potential PET-MAD proposed. The other methods are single points on that structure. The electrodes are strained onto the film, by amounts and in cells that can differ between members. An alloy is one ordered arrangement. A stack with an electrode of pure Fe, Co or Ni has collinear spin, and any other has no spin, even if it's magnetic. A barrier is the distance from the Fermi level to the film's band edge, extrapolated to its outermost cations along the straight line of the electrostatic potential at its middle's atoms, whose slope is the field. In a polar (001) fluorite that line is fitted with a tail from each face, which falls to 31% a plane, so its field is the one that the middle would have without the faces' distortions. The values with HSE06's edges are r²SCAN+rVV10's, moved by HSE06's shift of the edge in the film's bulk, so for one bulk their changes are r²SCAN+rVV10's own. These ideal interfaces miss our marks against measured ones, which are rough, oxidised and full of defects. Our 52 barriers with HSE06's edges are a mean of 0.6 eV (28%) off, counting three that we couldn't calculate as wholly wrong, and their changes between electrodes 0.47 eV (94%), with 71% of signs right. In GaN the Fermi level always came out too near the valence band, by up to 1.2 eV. In our own tests, HSE06 in the whole stack differed from its edges alone by a mean of 0.15 eV, and by up to 0.7 (25%). An electrode twice as thick moved two stacks' barriers by up to 0.07 eV (3%), and Quantum ESPRESSO matched VASP's PBEsol barriers to a mean of 0.01 eV (under 1%). Faces of nearly the same energy can have very different barriers, and the search can miss a lower one. Between HfO₂, Hf₀.₅Zr₀.₅O₂ and ZrO₂ on one electrode, beyond the usual shift between those films, 30% of the barriers differed by over 0.25 eV (14% of their mean), and the worst by 2.5 eV, which can reverse the change on switching. So such a difference may come from the face that was found, and not from the film or electrode."]}, {"quantity": "the electron barrier at the top electrode, with the polarisation pointing towards it, in eV", "methods_and_checks": ["Each is a shorted, periodic stack at 0 K, relaxed in r²SCAN+rVV10 in VASP from one domain, with interfaces that the learned potential PET-MAD proposed. The other methods are single points on that structure. The electrodes are strained onto the film, by amounts and in cells that can differ between members. An alloy is one ordered arrangement. A stack with an electrode of pure Fe, Co or Ni has collinear spin, and any other has no spin, even if it's magnetic. A barrier is the distance from the Fermi level to the film's band edge, extrapolated to its outermost cations along the straight line of the electrostatic potential at its middle's atoms, whose slope is the field. In a polar (001) fluorite that line is fitted with a tail from each face, which falls to 31% a plane, so its field is the one that the middle would have without the faces' distortions. These ideal interfaces miss our marks against measured ones, which are rough, oxidised and full of defects. Our 52 barriers with HSE06's edges are a mean of 0.6 eV (28%) off, counting three that we couldn't calculate as wholly wrong, and their changes between electrodes 0.47 eV (94%), with 71% of signs right. In GaN the Fermi level always came out too near the valence band, by up to 1.2 eV. In our own tests, HSE06 in the whole stack differed from its edges alone by a mean of 0.15 eV, and by up to 0.7 (25%). An electrode twice as thick moved two stacks' barriers by up to 0.07 eV (3%), and Quantum ESPRESSO matched VASP's PBEsol barriers to a mean of 0.01 eV (under 1%). Faces of nearly the same energy can have very different barriers, and the search can miss a lower one. Between HfO₂, Hf₀.₅Zr₀.₅O₂ and ZrO₂ on one electrode, beyond the usual shift between those films, 30% of the barriers differed by over 0.25 eV (14% of their mean), and the worst by 2.5 eV, which can reverse the change on switching. So such a difference may come from the face that was found, and not from the film or electrode."], "members": [{"member": "Pt(001)", "note": "Its cell has 16 Å², with an electrode strained by up to 1%. It has doubts on the k-mesh. ", "r²SCAN+rVV10": -0.26, "PBEsol": -0.26, "LDA": -0.26, "RPBE": -0.25, "TASK": -0.27}, {"member": "SrO-ended SrRuO₃(001)", "note": "Its cell has 16 Å², with an electrode strained by up to 1%. It has doubts on spin and carriers that may spill into the film in r²SCAN+rVV10.", "r²SCAN+rVV10": 0.25, "PBEsol": 0.06, "LDA": 0.03, "RPBE": 0.11, "TASK": 0.37}], "agreement": {"margin": 0.05, "all methods": {"on_each_member's_sign": {"disagree": 0}, "on_each_pair's_order": {"disagree": 0}}, "PBEsol against r²SCAN+rVV10": {"on_each_member's_sign": {"agree": 2, "disagree": 0}, "on_each_pair's_order": {"disagree": 0}, "mean_difference": -0.095, "mean_absolute_difference_as_percent_of_the_mean_size": 37.3, "mean_absolute_difference_in_changes_between_members_as_percent_of_their_mean_size": 37.3}, "LDA against r²SCAN+rVV10": {"on_each_member's_sign": {"disagree": 0}, "on_each_pair's_order": {"disagree": 0}, "mean_difference": -0.11, "mean_absolute_difference_as_percent_of_the_mean_size": 43.1, "mean_absolute_difference_in_changes_between_members_as_percent_of_their_mean_size": 43.1}, "RPBE against r²SCAN+rVV10": {"on_each_member's_sign": {"agree": 2, "disagree": 0}, "on_each_pair's_order": {"disagree": 0}, "mean_difference": -0.065, "mean_absolute_difference_as_percent_of_the_mean_size": 29.4, "mean_absolute_difference_in_changes_between_members_as_percent_of_their_mean_size": 29.4}, "TASK against r²SCAN+rVV10": {"on_each_member's_sign": {"agree": 2, "disagree": 0}, "on_each_pair's_order": {"disagree": 0}, "mean_difference": 0.055, "mean_absolute_difference_as_percent_of_the_mean_size": 25.5, "mean_absolute_difference_in_changes_between_members_as_percent_of_their_mean_size": 25.5}}}, {"quantity": "the electron barrier at the top electrode, with the polarisation pointing away from it, with HSE06's band edges, in eV", "methods_and_checks": ["Each is a shorted, periodic stack at 0 K, relaxed in r²SCAN+rVV10 in VASP from one domain, with interfaces that the learned potential PET-MAD proposed. The other methods are single points on that structure. The electrodes are strained onto the film, by amounts and in cells that can differ between members. An alloy is one ordered arrangement. A stack with an electrode of pure Fe, Co or Ni has collinear spin, and any other has no spin, even if it's magnetic. A barrier is the distance from the Fermi level to the film's band edge, extrapolated to its outermost cations along the straight line of the electrostatic potential at its middle's atoms, whose slope is the field. In a polar (001) fluorite that line is fitted with a tail from each face, which falls to 31% a plane, so its field is the one that the middle would have without the faces' distortions. The values with HSE06's edges are r²SCAN+rVV10's, moved by HSE06's shift of the edge in the film's bulk, so for one bulk their changes are r²SCAN+rVV10's own. These ideal interfaces miss our marks against measured ones, which are rough, oxidised and full of defects. Our 52 barriers with HSE06's edges are a mean of 0.6 eV (28%) off, counting three that we couldn't calculate as wholly wrong, and their changes between electrodes 0.47 eV (94%), with 71% of signs right. In GaN the Fermi level always came out too near the valence band, by up to 1.2 eV. In our own tests, HSE06 in the whole stack differed from its edges alone by a mean of 0.15 eV, and by up to 0.7 (25%). An electrode twice as thick moved two stacks' barriers by up to 0.07 eV (3%), and Quantum ESPRESSO matched VASP's PBEsol barriers to a mean of 0.01 eV (under 1%). Faces of nearly the same energy can have very different barriers, and the search can miss a lower one. Between HfO₂, Hf₀.₅Zr₀.₅O₂ and ZrO₂ on one electrode, beyond the usual shift between those films, 30% of the barriers differed by over 0.25 eV (14% of their mean), and the worst by 2.5 eV, which can reverse the change on switching. So such a difference may come from the face that was found, and not from the film or electrode."], "members": [{"member": "Pt(001)", "note": "Its cell has 16 Å², with an electrode strained by up to 1%. It has doubts on the k-mesh. ", "HSE06's edges on r²SCAN+rVV10's line-up": 0.77}, {"member": "SrO-ended SrRuO₃(001)", "note": "Its cell has 16 Å², with an electrode strained by up to 1%. It has doubts on spin and carriers that may spill into the film in r²SCAN+rVV10.", "HSE06's edges on r²SCAN+rVV10's line-up": 1.55}]}, {"quantity": "the electron barrier at the top electrode, with the polarisation pointing away from it, in eV", "methods_and_checks": ["Each is a shorted, periodic stack at 0 K, relaxed in r²SCAN+rVV10 in VASP from one domain, with interfaces that the learned potential PET-MAD proposed. The other methods are single points on that structure. The electrodes are strained onto the film, by amounts and in cells that can differ between members. An alloy is one ordered arrangement. A stack with an electrode of pure Fe, Co or Ni has collinear spin, and any other has no spin, even if it's magnetic. A barrier is the distance from the Fermi level to the film's band edge, extrapolated to its outermost cations along the straight line of the electrostatic potential at its middle's atoms, whose slope is the field. In a polar (001) fluorite that line is fitted with a tail from each face, which falls to 31% a plane, so its field is the one that the middle would have without the faces' distortions. These ideal interfaces miss our marks against measured ones, which are rough, oxidised and full of defects. Our 52 barriers with HSE06's edges are a mean of 0.6 eV (28%) off, counting three that we couldn't calculate as wholly wrong, and their changes between electrodes 0.47 eV (94%), with 71% of signs right. In GaN the Fermi level always came out too near the valence band, by up to 1.2 eV. In our own tests, HSE06 in the whole stack differed from its edges alone by a mean of 0.15 eV, and by up to 0.7 (25%). An electrode twice as thick moved two stacks' barriers by up to 0.07 eV (3%), and Quantum ESPRESSO matched VASP's PBEsol barriers to a mean of 0.01 eV (under 1%). Faces of nearly the same energy can have very different barriers, and the search can miss a lower one. Between HfO₂, Hf₀.₅Zr₀.₅O₂ and ZrO₂ on one electrode, beyond the usual shift between those films, 30% of the barriers differed by over 0.25 eV (14% of their mean), and the worst by 2.5 eV, which can reverse the change on switching. So such a difference may come from the face that was found, and not from the film or electrode."], "members": [{"member": "Pt(001)", "note": "Its cell has 16 Å², with an electrode strained by up to 1%. It has doubts on the k-mesh. ", "r²SCAN+rVV10": 0.37, "PBEsol": 0.27, "LDA": 0.25, "RPBE": 0.3, "TASK": 0.5}, {"member": "SrO-ended SrRuO₃(001)", "note": "Its cell has 16 Å², with an electrode strained by up to 1%. It has doubts on spin and carriers that may spill into the film in r²SCAN+rVV10.", "r²SCAN+rVV10": 1.16, "PBEsol": 0.88, "LDA": 0.83, "RPBE": 0.95, "TASK": 1.39}], "agreement": {"margin": 0.05, "all methods": {"on_each_member's_sign": {"agree": 2, "disagree": 0}, "on_each_pair's_order": {"disagree": 0}}, "PBEsol against r²SCAN+rVV10": {"on_each_member's_sign": {"agree": 2, "disagree": 0}, "on_each_pair's_order": {"disagree": 0}, "mean_difference": -0.19, "mean_absolute_difference_as_percent_of_the_mean_size": 24.8, "mean_absolute_difference_in_changes_between_members_as_percent_of_their_mean_size": 22.8}, "LDA against r²SCAN+rVV10": {"on_each_member's_sign": {"agree": 2, "disagree": 0}, "on_each_pair's_order": {"disagree": 0}, "mean_difference": -0.225, "mean_absolute_difference_as_percent_of_the_mean_size": 29.4, "mean_absolute_difference_in_changes_between_members_as_percent_of_their_mean_size": 26.6}, "RPBE against r²SCAN+rVV10": {"on_each_member's_sign": {"agree": 2, "disagree": 0}, "on_each_pair's_order": {"disagree": 0}, "mean_difference": -0.14, "mean_absolute_difference_as_percent_of_the_mean_size": 18.3, "mean_absolute_difference_in_changes_between_members_as_percent_of_their_mean_size": 17.7}, "TASK against r²SCAN+rVV10": {"on_each_member's_sign": {"agree": 2, "disagree": 0}, "on_each_pair's_order": {"disagree": 0}, "mean_difference": 0.18, "mean_absolute_difference_as_percent_of_the_mean_size": 23.5, "mean_absolute_difference_in_changes_between_members_as_percent_of_their_mean_size": 12.7}}}, {"quantity": "the upward polarisation in the film's middle, as a share of the bulk's at the same strain, after relaxing from the upward state", "methods_and_checks": ["Each is a shorted, periodic stack at 0 K, relaxed in r²SCAN+rVV10 in VASP from one domain, with interfaces that the learned potential PET-MAD proposed. The other methods are single points on that structure. The electrodes are strained onto the film, by amounts and in cells that can differ between members. An alloy is one ordered arrangement. A stack with an electrode of pure Fe, Co or Ni has collinear spin, and any other has no spin, even if it's magnetic. The barriers' changes on switching also miss our mark. Eight are a mean of 0.7 eV (130%) from measured ones, which is worse than guessing no change. SrRuO₃'s screening length on BaTiO₃ is 2.1 and 3.4 times two measured ones. An electrode twice as thick moved two stacks' changes by 0.05 eV (14 and 10%). Faces of nearly the same energy can have very different barriers, and the search can miss a lower one. Between HfO₂, Hf₀.₅Zr₀.₅O₂ and ZrO₂ on one electrode, beyond the usual shift between those films, 30% of the barriers differed by over 0.25 eV (14% of their mean), and the worst by 2.5 eV, which can reverse the change on switching. So such a difference may come from the face that was found, and not from the film or electrode."], "members": [{"member": "Pt(001)", "note": "Its cell has 16 Å², with an electrode strained by up to 1%. It has doubts on the k-mesh. ", "r²SCAN+rVV10": 0.84}, {"member": "SrO-ended SrRuO₃(001)", "note": "Its cell has 16 Å², with an electrode strained by up to 1%. It has doubts on spin and carriers that may spill into the film in r²SCAN+rVV10."}]}, {"quantity": "the top electrode's electron barrier with the polarisation pointing away from it, less that with it pointing towards it, in eV", "methods_and_checks": ["Each is a shorted, periodic stack at 0 K, relaxed in r²SCAN+rVV10 in VASP from one domain, with interfaces that the learned potential PET-MAD proposed. The other methods are single points on that structure. The electrodes are strained onto the film, by amounts and in cells that can differ between members. An alloy is one ordered arrangement. A stack with an electrode of pure Fe, Co or Ni has collinear spin, and any other has no spin, even if it's magnetic. A barrier is the distance from the Fermi level to the film's band edge, extrapolated to its outermost cations along the straight line of the electrostatic potential at its middle's atoms, whose slope is the field. In a polar (001) fluorite that line is fitted with a tail from each face, which falls to 31% a plane, so its field is the one that the middle would have without the faces' distortions. A cubic electrode on a perovskite starts from one registry in both polarities, and otherwise each polarity has its own lowest interfaces. A change in their bonding can outweigh the imperfect screening, and reverse the sign. The barriers' changes on switching also miss our mark. Eight are a mean of 0.7 eV (130%) from measured ones, which is worse than guessing no change. SrRuO₃'s screening length on BaTiO₃ is 2.1 and 3.4 times two measured ones. An electrode twice as thick moved two stacks' changes by 0.05 eV (14 and 10%). Faces of nearly the same energy can have very different barriers, and the search can miss a lower one. Between HfO₂, Hf₀.₅Zr₀.₅O₂ and ZrO₂ on one electrode, beyond the usual shift between those films, 30% of the barriers differed by over 0.25 eV (14% of their mean), and the worst by 2.5 eV, which can reverse the change on switching. So such a difference may come from the face that was found, and not from the film or electrode."]}, {"quantity": "the top electrode's effective screening length, in Å", "methods_and_checks": ["Each is a shorted, periodic stack at 0 K, relaxed in r²SCAN+rVV10 in VASP from one domain, with interfaces that the learned potential PET-MAD proposed. The other methods are single points on that structure. The electrodes are strained onto the film, by amounts and in cells that can differ between members. An alloy is one ordered arrangement. A stack with an electrode of pure Fe, Co or Ni has collinear spin, and any other has no spin, even if it's magnetic. A barrier is the distance from the Fermi level to the film's band edge, extrapolated to its outermost cations along the straight line of the electrostatic potential at its middle's atoms, whose slope is the field. In a polar (001) fluorite that line is fitted with a tail from each face, which falls to 31% a plane, so its field is the one that the middle would have without the faces' distortions. The effective screening length is ε₀ times the barrier's change on switching, over the displacement field's. A cubic electrode on a perovskite starts from one registry in both polarities, and otherwise each polarity has its own lowest interfaces. A change in their bonding can outweigh the imperfect screening, and reverse the sign. The barriers' changes on switching also miss our mark. Eight are a mean of 0.7 eV (130%) from measured ones, which is worse than guessing no change. SrRuO₃'s screening length on BaTiO₃ is 2.1 and 3.4 times two measured ones. An electrode twice as thick moved two stacks' changes by 0.05 eV (14 and 10%). Faces of nearly the same energy can have very different barriers, and the search can miss a lower one. Between HfO₂, Hf₀.₅Zr₀.₅O₂ and ZrO₂ on one electrode, beyond the usual shift between those films, 30% of the barriers differed by over 0.25 eV (14% of their mean), and the worst by 2.5 eV, which can reverse the change on switching. So such a difference may come from the face that was found, and not from the film or electrode."]}, {"quantity": "the field along the polarisation, in MV/cm", "methods_and_checks": ["Each is a shorted, periodic stack at 0 K, relaxed in r²SCAN+rVV10 in VASP from one domain, with interfaces that the learned potential PET-MAD proposed. The other methods are single points on that structure. The electrodes are strained onto the film, by amounts and in cells that can differ between members. An alloy is one ordered arrangement. A stack with an electrode of pure Fe, Co or Ni has collinear spin, and any other has no spin, even if it's magnetic. A barrier is the distance from the Fermi level to the film's band edge, extrapolated to its outermost cations along the straight line of the electrostatic potential at its middle's atoms, whose slope is the field. In a polar (001) fluorite that line is fitted with a tail from each face, which falls to 31% a plane, so its field is the one that the middle would have without the faces' distortions. A cubic electrode on a perovskite starts from one registry in both polarities, and otherwise each polarity has its own lowest interfaces. A change in their bonding can outweigh the imperfect screening, and reverse the sign. The barriers' changes on switching also miss our mark. Eight are a mean of 0.7 eV (130%) from measured ones, which is worse than guessing no change. SrRuO₃'s screening length on BaTiO₃ is 2.1 and 3.4 times two measured ones. An electrode twice as thick moved two stacks' changes by 0.05 eV (14 and 10%). Faces of nearly the same energy can have very different barriers, and the search can miss a lower one. Between HfO₂, Hf₀.₅Zr₀.₅O₂ and ZrO₂ on one electrode, beyond the usual shift between those films, 30% of the barriers differed by over 0.25 eV (14% of their mean), and the worst by 2.5 eV, which can reverse the change on switching. So such a difference may come from the face that was found, and not from the film or electrode."]}]}